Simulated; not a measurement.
{"formula": "Sr2Cu2AsP", "space_group": "P-6m2", "property": "band gap", "method": {"name": "HSE06, without phonons or spin–orbit coupling, but for the values that name the coupling", "program": "dft", "known_error": "In our tests on 80 compounds of Cu or Ag, HSE06 missed the measured gap by 0.35 eV on average, and was usually too narrow."}, "notes": ["The change that spin–orbit coupling makes to the gap is from HSE06 made self-consistent with it."], "caution": "The crystal's structure or ground state is in some doubt; see the notes after the results.", "values": {"band_gap_eV": 0.41, "gap_type": "indirect", "valence_top_at": "Γ", "conduction_bottom_at": "M", "least_direct_gap_eV": 0.96, "least_direct_gap_at": "Γ", "band_gap_with_spin_orbit_eV": 0.37, "least_direct_gap_with_spin_orbit_eV": 0.93}, "structure": {"cell": {"a": 4.178, "c": 8.54}, "sites": [["Sr", "2g", 0, 0, 0.2462], ["Cu", "1c", "1/3", "2/3", 0], ["Cu", "1f", "2/3", "1/3", 0.5], ["As", "1d", "1/3", "2/3", 0.5], ["P", "1e", "2/3", "1/3", 0]], "relaxed_in": "r²SCAN", "starting_structure": "a calculated one from the Open Quantum Materials Database"}, "ground_state": {"method": "r²SCAN", "program": "dft", "energy_above_hull_meV_per_atom": 7, "band_gap_eV": 0.0, "magnetic_order": "none"}, "notes_on_the_results": {"notes": ["The remaining notes are on the crystal's structure and ground state.", "The ground state's bands, in r²SCAN, touch or overlap only slightly, and that functional can close a real gap."]}, "run_times": {"this_property": ["HSE06 single point with band energies, 2 runs (6 atoms, 196 k-points): 27 s (bands at 2 k-points) and 41 s (bands at 3 k-points) on 16 vCPUs (AMD EPYC).", "r²SCAN+SOC single point with band energies (6 atoms, 256 k-points, with a search for the band edges over many further k-points): 9 s on 16 vCPUs (AMD EPYC).", "HSE06+SOC single point with band energies, 2 runs (6 atoms, 196 k-points): 2.5 min (bands at 1 k-point) and 4.9 min (bands at 3 k-points) on 16 vCPUs (AMD EPYC).", "Together these used 2.3 vCPU-hours."]}}